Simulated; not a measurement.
{"formula": "In2AlN3", "space_group": "Cmc2_1", "property": "lattice thermal conductivity", "of": {"temperature_K": 300}, "method": {"name": "the phonons' Boltzmann equation with three-phonon, four-phonon and isotope scattering, and wave-like tunnelling between branches, on forces from r²SCAN", "program": "The DFT code, phono3py 4.13 and FourPhonon 1.3, with our own scripts for the force constants", "known_error": "In our test of r²SCAN near 300 K on 44 crystals that are bonded in three dimensions, it lay typically 13% above single crystals' measured values and 50% above polycrystals', and one in ten was off by a factor of 2."}, "notes": ["In and Al are ordered here on sites with like surroundings, over which a real sample may mix them at random. The conductivity is the ordered model's. Scattering by disorder is left out, so the disordered alloy's may be several times lower, above all where it mixes unlike masses.", "The conductivity is a mean over directions, for the perfect lattice as it is at 0 K, whether or not that survives to this temperature.", "The force constants were fitted to the forces in 118 randomly displaced supercells, with Born charges found by perturbation theory with r²SCAN.", "The strongest bonds set the cubic forces' share, which says little of a loosely held atom.", "The carriers' medians are weighted by the heat that each mode carries, and that of the free path needn't be the product of the other two. These medians follow whichever modes still carry the heat, so more scattering can raise them.", "Branches are counted from the lowest at each wavevector.", "The phonons' mesh has 810 wavevectors, and a listed mode's share of the heat is that of all its equivalent wavevectors together. The modes nearest Γ also stand for the longer waves that the mesh misses, so their shares, and those of the lowest frequencies, depend on the mesh.", "The grains' walls are taken to scatter every phonon. The values by axis within one grain have the bulk crystal's tunnelling.", "Wavevectors q are in the reciprocal axes of the conventional cell.", "The remaining notes are on the crystal's structure and ground state.", "The gap in r²SCAN is typically 20 to 30% too narrow, by our tests."], "values": {"conductivity_W_per_m_K": 50, "conductivity_by_axis_W_per_m_K": {"a": 45, "b": 51, "c": 53}, "isotopically_pure_conductivity_W_per_m_K": 50, "conductivity_in_100_nm_grains_W_per_m_K": 14, "conductivity_by_axis_within_one_100_nm_grain_W_per_m_K": {"a": 11, "b": 14, "c": 17}, "frequency_below_which_heat_is_carried_in_100_nm_grains_cm-1": {"50%": 99, "90%": 174}, "percent_of_heat_by_the_lowest_three_branches_in_100_nm_grains": 57, "lattice_thermal_diffusivity_mm2_per_s": 23, "isochoric_heat_capacity_MJ_per_m3_K": 2.2, "heat_carriers": {"median_free_path_nm": 420, "median_speed_km_per_s": 3.3, "median_lifetime_ps": 120, "percent_of_heat_capacity_that_carries_half_the_heat": 0.59}, "frequency_below_which_heat_is_carried_cm-1": {"50%": 62, "90%": 120}, "percent_of_heat_by_frequency_cm-1": {"0 to 40": 21, "40 to 60": 28, "60 to 80": 16, "80 to 100": 15, "100 to 120": 10, "120 to 140": 5, "140 to 160": 2, "over 160": 4}, "percent_of_heat_by_branch": {"1": 24, "2": 25, "3": 34, "4": 4, "5": 3, "6": 3, "7 to 36": 7}, "modes_that_carry_the_most_heat": [{"branch": 3, "at": "q = (1/5, 1/9, 1/9)", "equivalent_wavevectors": 8, "frequency_cm-1": 72, "speed_km_per_s": 6.0, "lifetime_ps": 140, "percent_of_heat": 3.6}, {"branch": 3, "at": "q = (1/5, 1/9, 0)", "equivalent_wavevectors": 4, "frequency_cm-1": 60, "speed_km_per_s": 6.3, "lifetime_ps": 230, "percent_of_heat": 3.5}, {"branch": 3, "at": "q = (0, 1/9, 0)", "equivalent_wavevectors": 2, "frequency_cm-1": 42, "speed_km_per_s": 6.5, "lifetime_ps": 370, "percent_of_heat": 3.4}, {"branch": 3, "at": "q = (1/5, 0, 1/9)", "equivalent_wavevectors": 4, "frequency_cm-1": 59, "speed_km_per_s": 6.1, "lifetime_ps": 210, "percent_of_heat": 3.1}, {"branch": 3, "at": "q = (0, 1/9, 1/9)", "equivalent_wavevectors": 4, "frequency_cm-1": 58, "speed_km_per_s": 6.0, "lifetime_ps": 200, "percent_of_heat": 2.9}, {"branch": 3, "at": "q = (1/5, 0, 0)", "equivalent_wavevectors": 2, "frequency_cm-1": 44, "speed_km_per_s": 6.6, "lifetime_ps": 280, "percent_of_heat": 2.9}, {"branch": 3, "at": "q = (0, 0, 1/9)", "equivalent_wavevectors": 2, "frequency_cm-1": 47, "speed_km_per_s": 6.6, "lifetime_ps": 200, "percent_of_heat": 2.1}, {"branch": 2, "at": "q = (0, 1/9, 0)", "equivalent_wavevectors": 2, "frequency_cm-1": 22, "speed_km_per_s": 3.4, "lifetime_ps": 710, "percent_of_heat": 1.9}], "heat_capacity_weighted_anharmonic_linewidth_percent_of_frequency": 0.37, "cubic_forces_at_classical_thermal_displacements_percent_of_harmonic": 15, "four_phonon_percent_of_heat_carrying_phonons_scattering": 4, "tunnelling_percent_of_conductivity": 0}, "structure": {"cell": {"a": 10.206, "b": 5.874, "c": 5.442}, "sites": [["In", "8b", 0.1619, 0.1736, 0], ["Al", "4a", 0, 0.341, 0.4976], ["N", "4a", 0, 0.3681, 0.1487], ["N", "8b", 0.1512, 0.1817, 0.601]], "relaxed_in": "r²SCAN", "starting_structure": "a calculated one from the Alexandria database"}, "ground_state": {"method": "r²SCAN", "program": "dft", "energy_above_hull_meV_per_atom": 12, "magnetic_order": "none"}, "notes_on_the_results": {"notes": ["The conductivity would be 4% higher without four-phonon scattering, and unchanged in the relaxation-time approximation.", "Our own correction for the longest sound waves, which phono3py's mesh samples poorly, gives 16% of the conductivity.", "By the fitted force constants, the lowest optical mode at Γ is 105 cm⁻¹, moving the atoms mostly along a, with 90% of its kinetic energy on In; and the lowest mode of the waves that double the cell, at q = (0, 0, 1/2), is 77 cm⁻¹, with 89% of its kinetic energy on In.", "A separate calculation of its harmonic spectrum, by frozen waves, found no imaginary mode at its own wavevectors."]}, "run_times": {"this_property": ["Drawing of randomly displaced supercells: 2 s on 4 vCPUs (AMD EPYC).", "r²SCAN single point, 63 runs: from 8 s (36 atoms, 9 k-points) to 58 s (60 atoms, 12 k-points) on 4 vCPUs, summing to 18 min.", "r²SCAN single point, 59 runs: from 6 s (48 atoms, 12 k-points) to 29 s (60 atoms, 16 k-points) on 16 vCPUs, summing to 9.3 min.", "r²SCAN DFPT permittivity and Born charges with their ground state (12 atoms, 144 k-points, 576-point k-mesh for the density and further k-points of its own for the field's response): 1.9 min on 16 vCPUs (AMD EPYC).", "phono3py and FourPhonon, phonon Boltzmann transport with three-phonon scattering and randomly sampled four-phonon processes, after a fit of force constants to given forces (12 atoms, 810 three-phonon q-points): 3.8 min on 16 vCPUs (Intel Xeon).", "Together these used 5.2 vCPU-hours."]}}